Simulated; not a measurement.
{"formula": "Mg4Se3S", "space_group": "Pmn2_1", "property": "point defect", "of": {"defect": "N on Se's site", "site": ["Se", "4b", 0.2492, 0.3322, 0.1167]}, "method": {"name": "r²SCAN+rVV10 supercell at one k-point, searched from several starting structures in PBEsol, corrected for its size, and set against HSE06's band edges", "program": "VASP 6.6.1, with our DFT code for the band edges and the permittivity, our DFT code for the search for higher spins, and pydefect 0.10.1 for the correction", "known_error": "Twenty-four acceptors' levels were 0.26 eV from measured ones on average, and mostly too deep; formation energies were 0.5 eV off for Schottky and Frenkel pairs, nearly all in halides, and a like calculation of neutral oxygen vacancies was 0.8 eV off."}, "notes": ["The remaining notes are on the crystal's structure and ground state.", "The gap in r²SCAN+rVV10 is typically 20 to 30% too narrow, by our tests."], "caution": "Some of these results are doubtful; see the notes after them.", "values": {"host_band_gap_eV": 3.86, "stable_charges": null, "transition_levels": [{"charges": "+1/0", "above_valence_band_eV": null, "below_conduction_band_eV": null}, {"charges": "0/-1", "above_valence_band_eV": 0.81, "below_conduction_band_eV": 3.05}], "formation_energy_with_fermi_level_at_valence_band_top_eV": {"+1": null, "0": 2.6, "-1": 3.41}, "formation_energy_with_fermi_level_in_mid_gap_eV": 1.48, "growth_for_these_energies": {"favours_the_defect": "most", "chemical_potentials_from_elements_at_0_K_eV": {"N": -1.03, "Se": -2.03}, "in_equilibrium_with": ["the phases into which the crystal would decompose, in its place", "N₂ gas at 1000 K and 1 bar", "solid MgS from the Materials Project", "solid Mg₃N₂ from the Materials Project"]}, "unpaired_electrons": {"+1": null, "0": 1, "-1": 0}, "capture_of_a_carrier": {"charge_before": 0, "captures": "electron", "zero_phonon_line_eV": 3.05, "relaxation_energy_eV": 2.53, "mean_phonon_energy_meV": null, "huang_rhys_factor": null, "classical_barrier_to_nonradiative_capture_eV": null, "emission_peak_if_radiative_eV": null, "emission_width_at_300_K_eV": null}}, "structure": {"cell": {"a": 8.323, "b": 7.207, "c": 6.699}, "sites": [["Mg", "2a", 0, 0.1541, 0], ["Mg", "2a", 0, 0.8302, 0.4823], ["Mg", "4b", 0.2429, 0.6712, 0.0006], ["Se", "2a", 0, 0.163, 0.6161], ["Se", "4b", 0.2492, 0.3322, 0.1167], ["S", "2a", 0, 0.8316, 0.1162]], "relaxed_in": "r²SCAN+rVV10", "starting_structure": "a calculated one from the Alexandria database"}, "ground_state": {"method": "r²SCAN+rVV10", "program": "our DFT code", "energy_above_hull_meV_per_atom": 29, "magnetic_order": "none"}, "notes_on_the_results": {"notes": ["Charges from +1 to −1 were calculated, in a supercell of 48 atoms whose images lie 9.8 Å apart. There, at one mean-value k-point, away from Γ, VASP relaxed ten defect structures with PBEsol, and then, with r²SCAN+rVV10, the best at each charge that the defect held. A relaxation stops, often at its first step in the second functional, once it is predicted to gain under 4 meV more in the first or 8 meV in the second, and that gain is counted. One that runs out of steps may have up to 50 meV left. The size correction (after Kumagai and Oba) uses a static permittivity of 6.4 to 7.0 by axis. Of two sites it is on the one that is lowest at a charge of −1, by 0.03 eV in PBEsol. Its other charges were started only there, and on another site its levels may differ.", "Aligned by the mean electrostatic potential, HSE06's valence-band top lies 0.36 eV below r²SCAN+rVV10's, and its conduction-band bottom 0.03 eV above r²SCAN+rVV10's, whose gap is 3.47 eV with the supercell's settings. Unless it is said below, a deep level stays put while those edges move, so its depth changes by that edge's shift.", "At a charge of −1, it has 4 Mg at 2.03 Å, where Se had 4 Mg at 2.56 Å. At a charge of 0, with one unpaired electron and 92% of the atoms' spin on one N, it has 3 Mg at 2.04 Å, where Se had 4 Mg at 2.56 Å (of which 1 Mg is now 4.25 Å away), and lies 0.6 Å off the site, and one Mg atom has moved 1.1 Å away from the defect's site. At a charge of +1, with two unpaired electrons and 66% of the atoms' spin on one N, it has 3 Mg at 2.07 to 2.12 Å, where Se had 4 Mg at 2.56 Å (of which 1 Mg is now 4.35 Å away), and lies 0.7 Å off the site, and one Mg atom has moved 1.1 Å away from the defect's site.", "These energies put the crystal 29 meV per atom above its competing phases of other formulas, which is within the functional's error, so it is taken as level with them, which narrows the chemical potentials' range or fixes them.", "Where a closed shell's last filled and first empty orbitals lay close in energy and were at least partly localised, our DFT code relaxed it in r²SCAN+rVV10 both without spin and as a triplet. For the charge of +1, where they lay 0.16 eV apart, the triplet was then relaxed in VASP too, and there it lies 0.55 eV lower than the closed shell, and so takes its place. No state with opposed spins and no net moment was sought.", "At a charge of 0 the defect can capture an electron from the conduction-band bottom, which frees 3.05 eV. The atoms then rearrange, by 9.6 amu^½ Å in mass-weighted distance, and give 2.53 eV to phonons, so the emission peaks at 0.52 eV. Of that relaxation, 0.24 eV is the correction for the cell's size, mostly for the ions' polarisation beyond it. The motion and its forces are only those within the cell. An atom moves by 1.5 Å or more, so that distance is too long if a like site lies nearer. By the forces that set off that motion, the phonons' mean energy is 18 meV, and so the Huang–Rhys factor is 137. That makes the band 0.51 eV wide at half its height in the cold, and 0.87 eV at 300 K. The two states' parabolas cross 0.03 eV up, which is the classical barrier to capture without light. Any error in HSE06's gap passes into these energies. One pair of parabolas doesn't describe so long a move, so the phonons' energy, the Huang–Rhys factor and the barrier can't be trusted. By these energies so much of what the capture frees goes to phonons that it would hardly give light, so its peak and width are only for information. In our tests in GaN, this method's emission peaks were 0.15 to 0.9 eV too low.", "At a charge of +1 at least one starting structure didn't settle, or rearranged the whole cell, and is left out.", "N₂ is taken as no richer than at 1000 K and 1 bar, and all else is at 0 K. With the Fermi level less than 0.45 eV below the conduction-band bottom its energy is below zero, so it would form until it had pushed the Fermi level back.", "By this method, the last hole at a charge of +1 is bound hardly more deeply, if at all, than one that traps itself in the perfect crystal, which gains 0.28 eV with its self-interaction avoided. So it may belong or pass to the host, and that charge may not be stable. Each charge's spin was chosen in PBEsol, unless a triplet was run as above, and at a k-point that splits degenerate levels, so a higher one may be the true one. Only the nearest neighbours are listed, so longer bonds may be left out. HSE06 often makes so wide a gap too narrow, by a few tenths of an eV or, in the widest, by over 2 eV, so levels may lie further from one edge or both than is given, and one just inside the true gap may be missed. The edges' error also passes into the formation energies of charged states, and of those with a shallow or localised carrier.", "With two or more holes, this defect may have a lower structure than the search found, since the atoms around it can then bond or move in more ways than were tried. So the values that this is likeliest to change aren't given, and the others are for the structures that were found.", "The remaining notes are on the crystal's structure and ground state.", "Learned potentials relaxed some other structures of this formula and put them higher, and DFT didn't calculate them, so one may still be lower."]}, "run_times": {"this_property": ["Our DFT code, r²SCAN single point, 2 runs (16 atoms): 16 s (24 k-points) and 39 s (96 k-points) on 4 vCPUs (AMD EPYC).", "Our DFT code, r²SCAN single point with band energies (16 atoms, 24 k-points, bands at 72 k-points): 21 s on 16 vCPUs (AMD EPYC).", "Our DFT code, r²SCAN single point with band energies, 3 runs (16 atoms): from 16 s (24 k-points, bands at 5 k-points) to 25 s (54 k-points, bands at 4 k-points) on 4 vCPUs (AMD EPYC), summing to 60 s.", "Our DFT code, HSE06 single point (16 atoms, 3×3×3 k-mesh): 69 s on 16 vCPUs (AMD EPYC).", "Our DFT code, r²SCAN DFPT Γ-point phonons, permittivity and Born charges with their ground state (16 atoms, 24 k-points, further k-points of its own for the field's response): 83 s on 16 vCPUs (AMD EPYC).", "pydefect, finite-size charge corrections, 13 runs: 2 to 4 s each on 4 vCPUs, summing to 31 s.", "Our DFT code, r²SCAN+rVV10 relaxation of a supercell's atoms, to compare its spins, 2 runs (48 atoms, 1 k-point): 80 s (2 steps) and 3.4 min (spin-polarised, 3 steps) on 4 vCPUs (Intel Xeon).", "Its runs, timed or not, include those on the perfect crystal, and any on an element, but not those behind its hull of competing phases."]}}